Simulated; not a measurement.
{"formula": "CaLa2Rh4Sb3", "space_group": "P-4m2", "property": "Mössbauer parameters", "of": {"nucleus": "121Sb"}, "method": {"name": "r²SCAN", "program": "dft", "known_error": "In our tests its isomer shifts missed 16 measured ones by 0.5 mm/s on average, and its quadrupole couplings missed 83 measured ones of various elements, three of them Sb's, by 10% in the median."}, "notes": ["The parameters are for atoms at rest. Velocities are for the γ ray of 37.13 keV. The coupling is eQVzz, for the ground level's tabulated quadrupole moment Q of −543 mb (Stone, IAEA, INDC(NDS)-0833, 2021). A site's number counts its element's sites in the structure's order.", "The hyperfine field rests on the calculated magnetic order, leaves out its orbital and dipolar parts, and isn't given as a value. At Sb in Pd₂MnSb it was 15% too large (Phys. Rev. C 13, OSTI 7362589).", "The isomer shift is against InSb, from the density at the nucleus by a straight line that is fitted to the measured shifts of 16 sites. In our tests that line put InSb itself at +0.47 mm/s, and not at zero. How well it ranks similar crystals hasn't been tested.", "Spin–orbit coupling is left out, which can move the gradients at and beside Sb. In our tests it moved some heavy elements' by next to nothing, and Bi's in Bi₂Se₃ by over half.", "The gradients are those of the magnetic state, whose order, uneven filling of the orbitals or slight distortion can give a site a gradient or an asymmetry that the structure's symmetry forbids."], "caution": "The crystal's structure or ground state is in some doubt; see the notes after the results.", "values": {"sites": {"Sb1": {"isomer_shift_mm_per_s": 2.15, "quadrupole_coupling_mm_per_s": -5.38, "Vzz_1e21_V_per_m2": 12.3, "asymmetry": 0, "Vzz_axis": "along c", "contact_hyperfine_field_T": null}, "Sb2": {"isomer_shift_mm_per_s": 2.19, "quadrupole_coupling_mm_per_s": 2.38, "Vzz_1e21_V_per_m2": -5.44, "asymmetry": 0.42, "Vzz_axis": "along c (towards a neighbouring Rh)", "contact_hyperfine_field_T": null}}, "mean_isomer_shift_mm_per_s": 2.18}, "structure": {"cell": {"a": 4.43, "c": 11.274}, "sites": [["Ca", "1a", 0, 0, 0], ["La", "2g", 0, 0.5, 0.2628], ["Rh", "1c", 0.5, 0.5, 0.5], ["Rh", "1d", 0, 0, 0.5], ["Rh", "2g", 0, 0.5, 0.8534], ["Sb", "1b", 0.5, 0.5, 0], ["Sb", "2g", 0, 0.5, 0.6269]], "relaxed_in": "r²SCAN", "starting_structure": "a calculated one from the Alexandria database"}, "ground_state": {"method": "r²SCAN", "program": "dft", "energy_above_hull_meV_per_atom": 38, "magnetic_order": "ferromagnetic", "kind_of_order_is_decided_in_this_method": false}, "notes_on_the_results": {"notes": ["At Sb1 the calculation gives a contact hyperfine field of −0.8 T, counted as positive along the crystal's net spin moment.", "At Sb2 the calculation gives a contact hyperfine field of +2.9 T, counted as positive along the crystal's net spin moment.", "By Löwdin's projections, Sb1's valence shell holds 1.49 s and 3.73 p electrons, of which the p orbital along the axis of Vzz holds 1.17 electrons, and the two across it 1.28 each on average; Sb2's valence shell holds 1.48 s and 3.43 p electrons, of which the p orbital along the axis of Vzz holds 1.15 electrons, and the two across it 1.14 each on average. These counts move charge from anions to cations, so they compare only between sites with like neighbours, and to about 0.03 electron. In our tests an imbalance of under 0.2 electron followed the gradient poorly. In a few test crystals an s electron was worth about −19 mm/s of shift, and a p electron +1.", "The remaining notes are on the crystal's structure and ground state.", "The magnetic order is undecided, since the lowest states are too close to rank with confidence. DFT often gives a metal weak moments that the real one lacks, so this one's may not be real."]}, "run_times": {"this_property": ["r²SCAN single point with electric field gradients, 2 runs (10 atoms, spin-polarised): 87 s (784 k-points) and 2.5 min (1,690 k-points) on 16 vCPUs (AMD EPYC).", "r²SCAN single point (10 atoms, 512 k-points, spin-polarised): 61 s on 16 vCPUs (AMD EPYC).", "Together these used 80 vCPU-minutes."]}}